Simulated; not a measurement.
{"film": "amorphous Ta₃N₅", "guest": "Mo", "method": "Plane-wave PAW DFT in our DFT code, at Γ, in fixed periodic cells with one added atom of the guest. Many starts were proposed by a learned potential, and r²SCAN found every structure here, with a cutoff of 330 eV, coarse grids and a held total spin. Energies are single points at those structures, with a free spin and the program's search for lower electronic states, in r²SCAN, r²SCAN+rVV10 and PBEsol at 570 eV, and in HSE06 and DD-PBE0 at 510 eV. (The cutoffs are smooth, and the program's warnings quote their upper ends, 10% higher.) Another method may prefer another site, spin or path than r²SCAN's. DD-PBE0 is PBE0 with 1/ε∞ of exact exchange, here 0.11. A full shell with a wide gap was tested for a magnetic state only in r²SCAN. There is no spin–orbit coupling, and no thermal or zero-point term. A cell's highest filled and lowest empty Kohn–Sham levels are given where they lie at the guest, shifted for its images, which can put them outside the gap.", "cells": "The film is modelled by 5 periodic cells, with no surface, which were chosen from 8 for a low energy and a wide gap. They were quenched from the melt, with springs to keep hot anions from pairing: 3 by the learned potential NEP89, under 1 GPa, at a median of about 40 K/ps and 2 by the learned potential PET-MAD-S 1.6 at a median of about 300 K/ps. The learned potential PET-MAD-S 1.6 then annealed each briefly and kept whichever of 230 or more local disturbances lowered it, and r²SCAN+rVV10 relaxed it to zero stress. This record uses 2 of them.", "check_against_measurements": "We found no measured energy of solution or charge level to check these against. Ten ions' bonds in silica, two silicate glasses and As₂Se₃ were a mean of 3.7% from those in X-ray absorption, and mostly too long, which missed our mark of 3%. The measured ions have compensating charges nearby, which these lack, and six are in a glass of another composition.", "known_errors": "Cells scatter by a median 0.14 eV, and in 10 trials another seed's first search moved the stablest energy by a mean of 0.15 eV (each about 6% of a typical one), and at worst by 0.65 eV. In cells four times as large, 9 energies at charge +1 moved by a mean of 0.02 eV (about 1%), 16 at +2 by 0.10 eV (2%), and 10 at higher charges by 0.25 eV (5%), and at worst by 0.53 eV. About a tenth of charged sites have a potential that is centred away from the guest, and can be further off. VASP's r²SCAN, at the same structures, differed from 21 energies of solution by a mean of 0.04 eV (1.5%). A search twice as hard found a site over 0.1 eV lower for 16 of 81 charges, and ended that much higher for 3. Real films have rarer and deeper sites, and other defects, than a few small cells do, and their density may differ.", "film_alone": {"atoms_in_a_cell": {"N": 70, "Ta": 42}, "density_g_per_cm3": 10.28, "r²SCAN_permittivity_at_Γ_as_a_median_of_three_cells": {"static": 42.15, "optical": 8.98}, "gap_at_Γ_eV": {"r²SCAN": 1.71, "r²SCAN+rVV10": 1.7, "PBEsol": 1.41, "HSE06": 2.33, "DD-PBE0": 2.14}}, "definitions": "An energy of solution is that of moving one atom from its own crystal (bcc Mo, relaxed in each semilocal method on a dense mesh), or from the vacuum, to the lowest site found in a cell. Any electrons go to or from the middle of that method's gap. A real contact sets another Fermi level, and each eV higher adds the charge × 1 eV, so a negative energy needn't mean that the metal dissolves. A charge is the whole cell's, and needn't be the guest's oxidation state. Its images are corrected by Kumagai and Oba's scheme. Charges from 0 to +6 were tried. A learned potential relaxed over 100 starts in a cell, in its voids and its bonds, and at each charge r²SCAN relaxed the lowest few and some others. The guest replaces no atom, so a slow reaction with the film could end lower. A charge has values only if r²SCAN leaves no loose electron, hole or spin in the film in at least half of the cells, though the film's own bonds may take up or give a pair of electrons. A level under 0 or over the gap lies in a band. Two of the film's atoms count as bonded up to 0.33 Å over their covalent radii's sum, unless both are Si, Ge, B or P and they share two or more N, O or C neighbours. A bond is listed as broken or made only if their distance also changes by over 0.5 Å, and a metal's contacts with metals, Si or Ge aren't listed.", "stablest_charge_at_mid-gap": {"r²SCAN": "+6", "r²SCAN+rVV10": "+6", "PBEsol": "+6", "HSE06": "+6", "DD-PBE0": "+6"}, "its_mean_energy_of_solution_eV": {"from_its_crystal": {"r²SCAN": -2.71, "r²SCAN+rVV10": -2.89, "PBEsol": -2.9}, "from_the_free_atom": {"r²SCAN": -8.33, "r²SCAN+rVV10": -8.87, "PBEsol": -10.02, "HSE06": -8.71, "DD-PBE0": -8.69}}, "references'_moments_μB": {"the_free_atom": 6.0}, "mean_charge_levels_over_the_valence_edge_eV": {"r²SCAN": {"+6/+4": 1.11, "+4/+2": 1.22, "+2/0": 1.43}, "r²SCAN+rVV10": {"+4/+2": 1.21, "+2/0": 1.42}, "PBEsol": {"+6/+4": 0.88, "+4/+2": 1.06, "+2/0": 1.08}, "HSE06": {"+6/+5": 1.42, "+5/+4": 1.56, "+4/+3": 1.63, "+3/+2": 1.8, "+2/0": 1.82}, "DD-PBE0": {"+6/+4": 1.31, "+4/+2": 1.49, "+2/0": 1.61}}, "methods_agree_on": {"the_stablest_charge": true, "the_sign_from_its_crystal": true, "the_sign_from_the_free_atom": true}, "by_charge": {"0": {"mean_from_its_crystal_eV": {"r²SCAN": -0.31, "r²SCAN+rVV10": -0.54, "PBEsol": -1.11}, "mean_from_the_free_atom_eV": {"r²SCAN": -5.93, "r²SCAN+rVV10": -6.53, "PBEsol": -8.23, "HSE06": -5.67, "DD-PBE0": -6.29}, "r²SCAN_lowest_sites": {"cell 1": {"film's_bonds_changed": {"broken": {"Ta–N": 2}, "made": {"Ta–N": 1}}, "neighbours_Å": "N 2.04, N 2.04, N 2.11, N 2.16, N 2.19, N 2.32, Ta 2.66", "guest's_Bader_charge_e": 1.69, "cell's_moment_μB": 0, "lowest_empty_level": {"over_the_film's_valence_edge_eV": 1.8, "share_on_the_guest": 0.39}, "atoms_within_3.6_Å_of_the_guest_xyz": "N 1.95 0.52 -0.33; N -1.62 -0.03 1.24; N -0.61 -1.14 -1.67; N -1.13 1.52 -1.03; N 0.41 1.98 0.86; N 0.54 -2.17 0.63; Ta 0.72 2.23 -1.27; Ta -2.32 1.74 0.59; Ta 1.94 1.13 1.95; Ta 0.43 -2.81 -1.11; N 1.03 1.06 -2.93; Ta -1.15 -0.20 3.20; N 2.85 -0.86 1.92; N 0.08 1.40 3.30; Ta 1.59 -2.24 2.31"}, "cell 2": {"from_its_crystal_eV": -0.35, "film's_bonds_changed": {"made": {"Ta–N": 2}}, "guest's_Bader_charge_e": 1.43, "cell's_moment_μB": 0, "atoms_within_3.6_Å_of_the_guest_xyz": "N 1.72 -1.03 0.05; N 0.21 1.30 -1.62; N -1.63 1.24 0.60; N 0.00 -1.29 -1.75; N -1.08 -1.82 0.69; N 1.25 1.65 1.05; Ta 1.93 -0.19 -1.85; Ta -2.01 -1.54 -1.18; Ta 0.77 -2.82 0.38; Ta -2.11 1.54 -1.38; Ta 0.99 2.85 -0.52; Ta -0.73 2.42 2.04; Ta 1.76 0.55 2.70; N -2.12 0.05 -2.64; Ta -3.13 0.30 1.52; N 0.29 -0.97 3.41"}}}, "+2": {"mean_from_its_crystal_eV": {"r²SCAN": -1.47, "r²SCAN+rVV10": -1.68, "PBEsol": -1.85}, "mean_from_the_free_atom_eV": {"r²SCAN": -7.09, "r²SCAN+rVV10": -7.67, "PBEsol": -8.97, "HSE06": -6.98, "DD-PBE0": -7.37}, "r²SCAN_lowest_sites": {"cell 1": {"charge_correction_in_that_eV": 0.13, "film's_bonds_changed": {"broken": {"Ta–N": 2}, "made": {"Ta–N": 1}}, "neighbours_Å": "N 2.04, N 2.04, N 2.12, N 2.15, N 2.19, N 2.30, Ta 2.65", "guest's_Bader_charge_e": 1.71, "cell's_moment_μB": 0, "atoms_within_3.6_Å_of_the_guest_xyz": "N 1.94 0.53 -0.30; N -1.62 -0.02 1.23; N -0.61 -1.15 -1.68; N -1.13 1.50 -1.04; N 0.39 1.98 0.87; N 0.54 -2.14 0.63; Ta 0.71 2.22 -1.27; Ta -2.31 1.77 0.58; Ta 1.95 1.14 1.95; Ta 0.45 -2.79 -1.10; N 1.05 1.07 -2.92; Ta -1.13 -0.17 3.19; N 2.85 -0.85 1.95; Ta 1.59 -2.22 2.32; N 0.10 1.41 3.31"}, "cell 2": {"from_its_crystal_eV": -1.59, "charge_correction_in_that_eV": 0.15, "film's_bonds_changed": {"broken": {"Ta–N": 3}, "made": {"Ta–N": 1}}, "guest's_Bader_charge_e": 1.69, "cell's_moment_μB": 0}}}, "+3": {"mean_from_its_crystal_eV": {"r²SCAN": -1.84, "r²SCAN+rVV10": -2.02, "PBEsol": -2.13}, "mean_from_the_free_atom_eV": {"r²SCAN": -7.45, "r²SCAN+rVV10": -8.01, "PBEsol": -9.25, "HSE06": -7.61, "DD-PBE0": -7.75}, "r²SCAN_lowest_sites": {"cell 1": {"charge_correction_in_that_eV": 0.34, "film's_bonds_changed": {"broken": {"Ta–N": 21}, "made": {"Ta–N": 23}}, "guest's_Bader_charge_e": 1.87, "cell's_moment_μB": 1.0, "guest's_Hirshfeld_moment_μB": 0.81, "highest_filled_level": {"over_the_film's_valence_edge_eV": 0.88, "share_on_the_guest": 0.52}}, "cell 2": {"from_its_crystal_eV": -1.9, "charge_correction_in_that_eV": 0.34, "film's_bonds_changed": {"broken": {"Ta–N": 1}}, "neighbours_Å": "N 1.98, N 1.98, N 2.03, N 2.06, N 2.08", "guest's_Bader_charge_e": 1.92, "cell's_moment_μB": 1.0, "guest's_Hirshfeld_moment_μB": 0.35, "atoms_within_3.6_Å_of_the_guest_xyz": "N 1.77 -0.80 -0.39; N 0.33 0.90 1.73; N 0.93 1.38 -1.16; N -0.54 -1.99 -0.04; N -1.52 0.03 -1.41; Ta -1.00 1.91 -1.98; N 0.97 -2.07 2.12; Ta -2.63 -1.66 -0.37; Ta 2.79 0.56 -1.46; Ta 2.24 1.89 1.45; Ta 1.98 -2.64 0.28; Ta -3.07 1.31 0.79; Ta 1.02 -0.51 3.36; Ta -0.75 -3.14 1.54; N -2.63 0.33 2.43"}}}, "+4": {"mean_from_its_crystal_eV": {"r²SCAN": -2.21, "r²SCAN+rVV10": -2.41, "PBEsol": -2.56}, "mean_from_the_free_atom_eV": {"r²SCAN": -7.82, "r²SCAN+rVV10": -8.39, "PBEsol": -9.68, "HSE06": -8.07, "DD-PBE0": -8.21}, "r²SCAN_lowest_sites": {"cell 1": {"charge_correction_in_that_eV": 0.62, "film's_bonds_changed": {"broken": {"Ta–N": 20}, "made": {"Ta–N": 21}}, "guest's_Bader_charge_e": 2.01, "cell's_moment_μB": 0, "highest_filled_level": {"over_the_film's_valence_edge_eV": 0.49, "share_on_the_guest": 0.33}, "atoms_within_3.6_Å_of_the_guest_xyz": "N -0.16 1.55 -0.87; N -1.21 -1.45 -0.65; N 1.58 -0.41 1.21; N -1.42 0.43 1.57; N 1.48 -0.33 -1.87; Ta -0.30 -1.37 -2.46; Ta 2.91 -0.27 -0.17; Ta -2.56 -2.21 0.68; N 2.89 1.71 -0.80; Ta -2.59 2.00 1.41; Ta 1.89 1.71 -2.51"}, "cell 2": {"from_its_crystal_eV": -2.33, "charge_correction_in_that_eV": 0.54, "film's_bonds_changed": {"broken": {"Ta–N": 3}, "made": {"Ta–N": 4}}, "neighbours_Å": "N 1.88, N 1.96, N 2.02, N 2.03, N 2.06", "guest's_Bader_charge_e": 2.1, "cell's_moment_μB": 0, "atoms_within_3.6_Å_of_the_guest_xyz": "N 0.20 0.91 1.64; N 1.64 -0.96 -0.52; N -1.69 0.17 -1.10; N 0.74 1.41 -1.25; N -0.73 -1.92 0.09; Ta 2.52 0.59 -1.47; Ta -1.17 1.92 -2.04; N 1.06 -2.12 2.04; Ta 2.08 1.89 1.43; Ta -2.78 -1.59 -0.24; Ta 1.99 -2.75 0.25; N -2.74 0.32 2.20; Ta -3.19 1.39 0.62; Ta -0.77 -3.12 1.57"}}}, "+5": {"mean_from_its_crystal_eV": {"r²SCAN": -2.46, "r²SCAN+rVV10": -2.65, "PBEsol": -2.62}, "mean_from_the_free_atom_eV": {"r²SCAN": -8.07, "r²SCAN+rVV10": -8.63, "PBEsol": -9.73, "HSE06": -8.46, "DD-PBE0": -8.43}, "r²SCAN_lowest_sites": {"cell 1": {"charge_correction_in_that_eV": 0.89, "film's_bonds_changed": {"broken": {"Ta–N": 20}, "made": {"Ta–N": 20}}, "neighbours_Å": "N 1.80, N 1.95, N 1.96, N 1.97", "guest's_Bader_charge_e": 2.17, "cell's_moment_μB": 1.0, "guest's_Hirshfeld_moment_μB": 0.52, "highest_filled_level": {"over_the_film's_valence_edge_eV": 0.73, "share_on_the_guest": 0.35}, "atoms_within_3.6_Å_of_the_guest_xyz": "N -0.08 1.42 -1.10; N 1.69 -0.46 0.87; N -1.32 0.44 1.37; N -0.98 -1.45 -0.91; N 1.68 -0.36 -2.32; Ta -0.15 -1.39 -2.76; Ta 3.07 -0.30 -0.49; Ta -2.40 -2.24 0.39; Ta -2.49 2.01 1.14; N -1.63 -2.23 2.14; N 1.73 1.47 2.67"}, "cell 2": {"from_its_crystal_eV": -2.64, "charge_correction_in_that_eV": 0.76, "film's_bonds_changed": {"broken": {"Ta–N": 5}, "made": {"Ta–N": 5}}, "neighbours_Å": "N 1.88, N 1.93, N 2.00, N 2.05, N 2.05", "guest's_Bader_charge_e": 2.21, "cell's_moment_μB": 1.0, "guest's_Hirshfeld_moment_μB": 0.63, "highest_filled_level": {"over_the_film's_valence_edge_eV": 0.54, "share_on_the_guest": 0.45}}}}, "+6": {"mean_from_its_crystal_eV": {"r²SCAN": -2.71, "r²SCAN+rVV10": -2.89, "PBEsol": -2.9}, "mean_from_the_free_atom_eV": {"r²SCAN": -8.33, "r²SCAN+rVV10": -8.87, "PBEsol": -10.02, "HSE06": -8.71, "DD-PBE0": -8.69}, "r²SCAN_lowest_sites": {"cell 2": {"from_its_crystal_eV": -2.98, "charge_correction_in_that_eV": 0.93, "film's_bonds_changed": {"broken": {"Ta–N": 7}, "made": {"Ta–N": 9}}, "neighbours_Å": "N 1.89, N 1.90, N 1.90, N 1.97, N 2.12", "guest's_Bader_charge_e": 2.41, "cell's_moment_μB": 0, "atoms_within_3.6_Å_of_the_guest_xyz": "N 0.36 0.90 1.63; N 1.62 -0.79 -0.60; N -1.42 0.97 -0.81; N -0.97 -1.71 -0.09; N 1.15 1.51 -0.96; N 0.83 -1.97 1.91; Ta 2.04 2.11 1.16; Ta 1.88 -2.61 0.14; Ta 2.88 0.63 -1.56; Ta -2.99 1.54 0.46; Ta -3.03 -1.55 -0.33; N -2.69 0.43 2.08; Ta 0.92 -0.50 3.27; Ta -0.92 -3.02 1.41"}}}}, "charges_with_no_value": {"+1": "In r²SCAN an electron lies in the film, away from the guest, in most or all of the cells."}, "doubts": ["Some of these results are doubtful; see the notes after them."], "notes_on_the_results": {"doubts": ["At charge 0 in cell 1, in r²SCAN, r²SCAN+rVV10, PBEsol, HSE06 and DD-PBE0, an electron lies in the film, away from the guest.", "At charge +3 in cell 2, in PBEsol, an electron lies in the film, away from the guest.", "At charge +3 in cell 2, the program questions the state or energy in DD-PBE0 (gap_may_close)."]}, "run_times": ["the guest's starting places, by geometry alone, 2 runs: 7 s each on 4 vCPUs (AMD EPYC).", "relaxations with a learned potential, and not DFT, 28 runs (113 atoms): 6 to 44 s each on one shared H100.", "relaxations at each charge, in r²SCAN at the searches' cutoff, in our DFT code, 2 runs (113 atoms): 5,422 to 5,731 s each on 16 vCPUs (AMD EPYC 9755).", "single points in r²SCAN, then r²SCAN+rVV10, then PBEsol, with the search for lower states, in our DFT code, 14 runs (112 to 113 atoms): 168 to 2,218 s each on 8 vCPUs (AMD EPYC, Intel Xeon).", "single points in HSE06, then DD-PBE0, with the search for lower states, in our DFT code, 2 runs (112 atoms): 21 to 22 s each on one H200.", "relaxations at each charge, in r²SCAN at the searches' cutoff, in our DFT code (113 atoms): 3,252 s on 4 vCPUs (AMD EPYC).", "single points in HSE06, then DD-PBE0, with the search for lower states, in our DFT code, 12 runs (113 atoms): 19 to 65 s each on one H100.", "relaxations of the film with the guest taken out, in r²SCAN at the searches' cutoff, in our DFT code, 2 runs (112 atoms): 1,283 to 1,573 s each on 4 vCPUs (AMD EPYC, AMD EPYC 9755).", "single points in r²SCAN, with the search for lower states, in our DFT code (112 atoms): 483 s on 8 vCPUs (AMD EPYC).", "the free atom in r²SCAN, in our DFT code (1 atoms): 24 s on 8 vCPUs (AMD EPYC).", "the free atom in r²SCAN+rVV10, in our DFT code (1 atoms): 32 s on 8 vCPUs (AMD EPYC).", "the free atom in PBEsol, in our DFT code (1 atoms): 15 s on 8 vCPUs (AMD EPYC).", "the free atom in HSE06, in our DFT code (1 atoms): 23 s on 8 vCPUs (AMD EPYC).", "the free atom in DD-PBE0, in our DFT code (1 atoms): 55 s on 8 vCPUs (Intel Xeon).", "the guest's own crystal, relaxed in r²SCAN, in our DFT code (1 atoms): 11 s on 8 vCPUs (AMD EPYC).", "the guest's own crystal, relaxed in r²SCAN+rVV10, in our DFT code (1 atoms): 14 s on 8 vCPUs (AMD EPYC).", "the guest's own crystal, relaxed in PBEsol, in our DFT code (1 atoms): 8 s on 8 vCPUs (AMD EPYC)."]}